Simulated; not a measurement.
{"material": "amorphous SiO₂/largely crystalline HfO₂ with an oxide layer of Po, at 3.6×10¹⁴ cations/cm²", "family": "thinner and thicker dipole layers between amorphous silica and largely crystalline hafnia", "design": {"dopant": "Po", "codopant": null, "share": 50, "cations": 4}, "added_cations_1e14_per_cm2": {"Po": 3.63}, "method": "Learned potentials made this structure. NEP89 quenched the two films, and PET-MAD relaxed them, and then, with every mass set to 25 u, melted the middle of the stack at 5000 K, held it at 3200 K for 4.5 ps, cooled it to 1400 K in 9 ps and then to 100 K, and relaxed it. r²SCAN at 500 eV (PAW, Γ point, dipole correction) then relaxed it for up to 12 steps, towards 0.12 eV/Å. Atoms tagged 0 stayed where the potentials put them, and those tagged 2 moved as one body. The undoped stacks' and crystalline oxides' values were calculated beforehand in the DFT code, with the same PAW files. A threshold shift is the vacuum step of a blank, which is the same stack with a layer of HfO₂, less this stack's. The blank's layer has as many cations as this one. What HSE06 adds to the blank is taken from a blank with eight. No cell was tested for whether bonds still join the silica to the hafnia.", "check_against_measurements": "At this dose the method failed its check. With La, Al and Y, mean shifts from the blank were 0.165 V off, where predicting no shift gives 0.166, though the three came out in the measured order. From the stack with no layer, which wasn't the check's zero, they were 0.05 V off. The measured values were interpolated or scaled from other doses, and the other elements and quantities are unchecked at this one. No measured shift was compared for Po.", "limits": "There is no silicon channel, gate metal or fixed charge, and the layer was put at the interface by hand. The potentials have no explicit long-range electrostatics. PET-MAD's energies favour large dipoles more than r²SCAN's do, so it probably exaggerates differences between layers. The slab's free faces can set its gap. The melt's height is fixed by an assumed volume for each oxide, which the added thickness mostly repeats.", "note": "This is one small glass. Its step scatters from glass to glass by 0.6 to 1.2 V, depending on the layer, so only the mean of many is a prediction. A state's shares are as the DFT code divides it among the atoms, and another division would give other shares.", "zero_of_the_shifts": "The blank only adds HfO₂ to HfO₂, which should shift nothing, yet its vacuum step lies 0.21 ± 0.05 V from that of the stack with no layer, for an unknown cause. So the zero of these shifts is unsure by about that much, and those from the blank were mostly more negative than the measured ones.", "threshold_shift_of_all_cells_V": {"mean": -0.795, "standard_error": 0.072, "cells": 125, "mean_from_the_stack_with_no_layer": -0.567}, "left_out_of_the_mean_because": "the gap was under 0.2 eV", "r2SCAN": {"vacuum_step_hafnia_less_silica_eV": -2.449, "slab_gap_eV": 0.036, "highest_filled_state_shares": {"O": 0.95, "Si": 0.04, "Hf": 0.0, "Po": 0.0}, "lowest_empty_state_shares": {"O": 0.43, "Si": 0.02, "Hf": 0.03, "Po": 0.53}, "threshold_shift_V": 1.058, "largest_force_left_eV_per_angstrom": 0.087, "dopants": {"Po": {"effective_coordination_number": 3.76, "oxygen_bond_angstrom": 2.095, "share_of_its_oxygens_on_Si": 0.36, "share_of_its_oxygens_on_Hf": 0.64}}, "Si_O_Si_bridges": 44, "oxygens_on_one_Si": 8, "O_O_bonds": 0}, "structure_from_the_learned_potentials": {"cell_angstrom": [10.5, 10.5, 29.0], "elements": "O O O O O O O O O O Si O O Si O Si O Si Si Si O O Si O Si Si O O O O O O O O O Si Si Si Si O O O O Si Si Si Si O O O O O O Si O Si Si Si O Si Si O O O Si O O O O O O O O O Hf O O Hf O O O O Hf Hf O Hf Hf O O O O O O O Hf Hf Hf O O O Hf O O O O Hf O O O O O Hf Hf O O O O Hf O O O Hf Hf O O Hf Hf O O O Hf O Hf O O Hf Hf O Hf O Hf O O O Po O O Po O Po O O O O O Po", "tags": "111111010110011001101100110001111110100000001100101011010100010101000000212212122222111121121111122112211112221212222211212122112222211111212211111111111111", "positions_angstrom": [[1.36, 6.592, 11.497], [10.181, 0.222, 13.825], [9.399, 9.995, 11.361], [1.292, 0.144, 10.778], [9.017, 6.315, 11.746], [3.982, 3.996, 15.138], [4.453, 9.65, 7.242], [0.791, 2.31, 18.898], [8.537, 1.467, 6.794], [7.439, 4.704, 13.277], [2.777, 5.815, 11.694], [7.376, 3.233, 5.481], [0.946, 4.693, 7.483], [2.612, 0.424, 11.691], [5.974, 0.287, 11.174], [6.876, 3.673, 9.404], [5.668, 2.308, 7.006], [5.252, 9.493, 11.806], [2.212, 3.084, 10.815], [7.638, 4.477, 6.522], [7.184, 4.691, 10.618], [6.995, 2.118, 9.855], [7.037, 1.801, 6.266], [3.736, 7.984, 9.301], [0.004, 3.749, 12.885], [10.368, 10.251, 10.057], [4.227, 7.091, 6.895], [0.634, 2.072, 7.074], [2.06, 8.692, 7.376], [5.943, 5.63, 15.597], [0.647, 9.915, 17.65], [4.198, 6.502, 11.294], [3.191, 9.39, 17.176], [1.235, 3.149, 12.1], [10.362, 8.125, 13.018], [10.15, 5.696, 7.506], [9.531, 9.527, 12.919], [1.544, 3.213, 7.812], [5.978, 0.838, 9.653], [6.539, 0.26, 5.889], [0.088, 8.867, 9.208], [5.784, 6.479, 8.871], [7.687, 3.846, 8.02], [4.573, 2.698, 8.132], [6.768, 9.527, 14.495], [4.951, 7.238, 10.052], [0.469, 8.68, 7.626], [9.09, 5.178, 6.381], [5.86, 8.261, 10.939], [5.279, 3.87, 9.046], [1.503, 1.396, 15.629], [10.352, 9.984, 6.85], [2.924, 4.514, 10.762], [0.023, 1.378, 14.905], [9.738, 0.863, 8.981], [10.483, 6.637, 12.39], [5.798, 6.813, 7.264], [8.207, 4.914, 11.825], [4.536, 1.378, 9.088], [9.944, 0.983, 7.38], [3.575, 8.362, 7.712], [8.053, 9.301, 13.54], [6.461, 5.6, 6.435], [2.402, 0.647, 13.265], [6.073, 9.755, 7.105], [3.669, 9.692, 11.539], [9.519, 5.755, 9.0], [6.605, 8.215, 6.953], [3.15, 3.108, 7.471], [6.627, 10.364, 8.521], [1.504, 2.949, 9.4], [10.481, 7.232, 7.109], [4.557, 1.309, 21.702], [2.53, 6.479, 16.172], [1.054, 8.03, 23.092], [1.052, 9.284, 21.508], [2.967, 5.46, 13.27], [6.303, 5.446, 21.991], [5.789, 8.218, 18.68], [1.057, 6.558, 21.704], [6.303, 4.071, 23.461], [8.051, 9.286, 21.509], [9.804, 5.447, 21.991], [4.556, 2.778, 23.093], [6.064, 3.24, 18.332], [1.222, 4.15, 19.246], [1.334, 9.219, 19.44], [9.792, 5.056, 19.695], [8.054, 6.561, 21.701], [0.773, 7.47, 18.618], [2.846, 5.349, 19.861], [1.057, 4.033, 21.512], [10.266, 2.846, 14.2], [6.255, 0.013, 19.855], [6.617, 7.06, 17.112], [9.754, 6.394, 17.842], [1.481, 8.159, 16.545], [2.806, 1.631, 23.519], [2.804, 4.072, 23.47], [3.184, 8.146, 19.458], [7.726, 4.184, 19.267], [9.799, 1.632, 23.519], [2.806, 6.882, 23.519], [6.276, 5.535, 19.931], [7.876, 5.384, 17.618], [4.416, 6.614, 19.535], [0.169, 5.306, 13.389], [6.304, 9.322, 23.467], [8.055, 1.314, 21.693], [4.554, 6.561, 21.7], [2.78, 0.131, 19.831], [9.802, 0.196, 21.992], [5.021, 4.211, 16.914], [6.303, 6.88, 23.518], [9.804, 6.882, 23.517], [4.56, 9.285, 21.506], [4.551, 4.034, 21.51], [2.804, 0.196, 21.991], [0.512, 4.787, 17.443], [9.785, 10.25, 19.825], [1.053, 1.309, 21.708], [4.412, 9.88, 18.853], [4.556, 8.03, 23.091], [6.628, 8.436, 15.672], [2.804, 9.323, 23.46], [8.054, 2.78, 23.088], [6.846, 1.521, 17.314], [6.629, 3.003, 15.856], [8.054, 4.038, 21.506], [6.309, 1.629, 23.516], [8.053, 8.031, 23.092], [9.803, 4.074, 23.463], [6.306, 0.194, 21.991], [8.27, 7.759, 18.262], [5.081, 0.747, 17.531], [9.977, 1.055, 18.088], [7.826, 9.357, 19.381], [1.895, 9.111, 14.866], [1.054, 2.782, 23.096], [9.494, 1.436, 16.138], [2.805, 5.444, 21.996], [9.799, 9.323, 23.464], [4.907, 6.024, 17.719], [8.08, 10.485, 17.791], [1.943, 4.61, 15.816], [10.256, 7.232, 16.159], [8.423, 2.414, 18.574], [3.108, 0.152, 15.18], [3.182, 1.852, 11.162], [7.223, 2.495, 13.971], [5.414, 2.972, 13.259], [6.743, 0.552, 15.124], [2.998, 3.933, 17.473], [5.497, 9.408, 13.426], [9.242, 3.65, 11.877], [5.079, 5.091, 13.718]]}, "structure_after_r2SCAN": {"cell_angstrom": [10.5, 10.5, 29.0], "elements": "O O O O O O O O O O Si O O Si O Si O Si Si Si O O Si O Si Si O O O O O O O O O Si Si Si Si O O O O Si Si Si Si O O O O O O Si O Si Si Si O Si Si O O O Si O O O O O O O O O Hf O O Hf O O O O Hf Hf O Hf Hf O O O O O O O Hf Hf Hf O O O Hf O O O O Hf O O O O O Hf Hf O O O O Hf O O O Hf Hf O O Hf Hf O O O Hf O Hf O O Hf Hf O Hf O Hf O O O Po O O Po O Po O O O O O Po", "tags": "111111010110011001101100110001111110100000001100101011010100010101000000212212122222111121121111122112211112221212222211212122112222211111212211111111111111", "positions_angstrom": [[1.303, 6.501, 11.412], [10.083, 0.127, 13.738], [9.301, 9.949, 11.3], [1.211, 0.132, 10.795], [8.946, 6.229, 11.759], [3.814, 3.764, 14.936], [4.453, 9.65, 7.242], [0.579, 2.072, 18.735], [8.537, 1.467, 6.794], [7.391, 4.556, 13.272], [2.743, 5.796, 11.67], [7.376, 3.233, 5.481], [0.946, 4.693, 7.483], [2.555, 0.371, 11.662], [5.932, 0.26, 11.168], [6.876, 3.673, 9.404], [5.668, 2.308, 7.006], [5.192, 9.457, 11.759], [2.213, 3.025, 10.809], [7.638, 4.477, 6.522], [7.113, 4.671, 10.646], [6.993, 2.115, 9.874], [7.037, 1.801, 6.266], [3.736, 7.984, 9.301], [-0.041, 3.66, 12.822], [10.318, 10.233, 10.037], [4.227, 7.091, 6.895], [0.634, 2.072, 7.074], [2.06, 8.692, 7.376], [5.735, 5.436, 15.409], [0.447, 9.682, 17.458], [4.162, 6.48, 11.263], [3.005, 9.163, 17.003], [1.204, 3.065, 12.07], [10.322, 8.055, 12.911], [10.15, 5.696, 7.506], [9.447, 9.426, 12.83], [1.544, 3.213, 7.812], [5.978, 0.838, 9.653], [6.539, 0.26, 5.889], [0.088, 8.867, 9.208], [5.784, 6.479, 8.871], [7.687, 3.846, 8.02], [4.573, 2.698, 8.132], [6.691, 9.366, 14.41], [4.938, 7.218, 10.036], [0.469, 8.68, 7.626], [9.09, 5.178, 6.381], [5.843, 8.232, 10.927], [5.279, 3.87, 9.046], [1.374, 1.213, 15.596], [10.352, 9.984, 6.85], [2.983, 4.424, 10.86], [-0.078, 1.267, 14.825], [9.738, 0.863, 8.981], [10.436, 6.556, 12.308], [5.798, 6.813, 7.264], [8.157, 4.825, 11.833], [4.536, 1.378, 9.088], [9.944, 0.983, 7.38], [3.575, 8.362, 7.712], [7.988, 9.143, 13.472], [6.461, 5.6, 6.435], [2.334, 0.596, 13.235], [6.073, 9.755, 7.105], [3.609, 9.643, 11.502], [9.519, 5.755, 9.0], [6.605, 8.215, 6.953], [3.15, 3.108, 7.471], [6.627, 10.364, 8.521], [1.504, 2.949, 9.4], [10.481, 7.232, 7.109], [4.3, 1.037, 21.502], [2.368, 6.294, 16.072], [0.798, 7.758, 22.892], [0.795, 9.012, 21.308], [2.92, 5.537, 13.268], [6.046, 5.173, 21.791], [5.571, 7.986, 18.504], [0.8, 6.286, 21.504], [6.046, 3.798, 23.262], [7.794, 9.014, 21.309], [9.547, 5.175, 21.791], [4.299, 2.506, 22.893], [5.849, 3.003, 18.165], [0.986, 3.915, 19.047], [1.095, 8.95, 19.255], [9.56, 4.816, 19.484], [7.797, 6.289, 21.501], [0.539, 7.22, 18.409], [2.603, 5.113, 19.661], [0.8, 3.76, 21.312], [10.243, 2.761, 14.153], [6.023, -0.22, 19.652], [6.405, 6.824, 16.938], [9.543, 6.143, 17.613], [1.272, 7.96, 16.328], [2.549, 1.359, 23.319], [2.547, 3.8, 23.27], [2.946, 7.898, 19.244], [7.5, 3.946, 19.074], [9.542, 1.36, 23.319], [2.549, 6.61, 23.319], [6.047, 5.294, 19.738], [7.66, 5.142, 17.416], [4.174, 6.367, 19.344], [0.14, 5.219, 13.321], [6.047, 9.05, 23.267], [7.798, 1.042, 21.493], [4.297, 6.288, 21.5], [2.533, -0.132, 19.634], [9.545, -0.076, 21.792], [4.83, 3.967, 16.728], [6.046, 6.607, 23.318], [9.547, 6.61, 23.317], [4.303, 9.013, 21.306], [4.294, 3.761, 21.31], [2.547, -0.076, 21.791], [0.311, 4.536, 17.218], [9.548, 9.991, 19.634], [0.796, 1.036, 21.508], [4.183, 9.646, 18.67], [4.299, 7.758, 22.891], [6.501, 8.237, 15.545], [2.548, 9.051, 23.26], [7.797, 2.508, 22.888], [6.644, 1.282, 17.143], [6.443, 2.808, 15.707], [7.797, 3.766, 21.306], [6.052, 1.357, 23.316], [7.796, 7.758, 22.892], [9.546, 3.801, 23.263], [6.05, -0.079, 21.791], [8.062, 7.514, 18.065], [4.867, 0.514, 17.33], [9.769, 0.82, 17.927], [7.585, 9.109, 19.176], [1.793, 8.923, 14.68], [0.797, 2.51, 22.896], [9.329, 1.304, 16.004], [2.548, 5.172, 21.796], [9.542, 9.051, 23.264], [4.707, 5.767, 17.546], [7.882, 10.244, 17.606], [1.803, 4.447, 15.654], [10.08, 6.986, 15.941], [8.212, 2.173, 18.409], [2.952, -0.03, 15.109], [3.164, 1.782, 11.143], [7.146, 2.335, 13.847], [5.371, 2.774, 13.093], [6.691, 0.379, 15.048], [2.816, 3.695, 17.277], [5.405, 9.318, 13.375], [9.188, 3.551, 11.837], [4.962, 4.863, 13.556]]}, "run_times": ["melt and quench of 2 cells with the learned potential PET-MAD, 64 runs (156 atoms): 1,996 to 5,693 s each on 4 vCPUs (AMD EPYC, Intel Xeon).", "r²SCAN relaxation, 128 runs (156 atoms): 351 to 2,498 s each on 16 vCPUs (AMD EPYC, Intel Xeon).", "HSE06 single point, 4 runs (156 atoms): 860 to 1,402 s each on 16 vCPUs (AMD EPYC, Intel Xeon)."]}